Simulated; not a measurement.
{"formula": "YbYCl6", "space_group": "C2", "property": "effective masses", "method": {"name": "r²SCAN+rVV10 without spin–orbit coupling or phonons, as the bare bands' conductivity masses, averaged over each edge's carriers at 300 K", "program": "The DFT code and BoltzTraP2 26.3.1"}, "notes": ["The layers lie in the ab plane.", "A carrier's mass is the harmonic mean over directions.", "The distance to the next band is the least at one k-point, among the states within 0.1 eV of the edge.", "Spin–orbit coupling on its heavy atoms can change the masses markedly.", "The moments are held in their order, which a real crystal may have lost at 300 K. Another order, even of nearly the same energy, can halve or double a heavy mass.", "Values are capped at 50 mₑ. A heavier mass is only rough, and the interpolation's noise can make it far too light.", "The remaining notes are on the crystal's structure and ground state.", "r²SCAN binds trivalent Yb too weakly, by about 0.6 eV for each Yb atom beyond its usual error, and divalent YbCl₂ by 0.4, in our tests against measurement. It also puts Yb's filled 4f levels too high, which narrows the gap of a compound of divalent Yb or closes it.", "Beside the open 4f shell of trivalent Ce, Eu or Yb, the gap in r²SCAN+rVV10 usually opens at the 4f levels, and was 4 to 8 times too narrow in our tests on five oxides.", "With spin–orbit coupling a gap in r²SCAN+rVV10 is usually too narrow, so it needn't be nearer the real one than the gap without.", "r²SCAN+rVV10 can choose the wrong magnetic order, or give one to a crystal that really has none."], "caution": "Some of these results are doubtful; see the notes after them.", "structure": {"cell": {"a": 6.79, "b": 11.722, "c": 6.275, "beta": 110.99}, "sites": [["Yb", "2a", 0, 0, 0], ["Y", "2a", 0, 0.3326, 0], ["Cl", "4c", 0.2235, 0.1641, 0.2505], ["Cl", "4c", 0.2398, 0.991, 0.7572], ["Cl", "4c", 0.2458, 0.344, 0.7558]], "relaxed_in": "r²SCAN+rVV10", "starting_structure": "a guess, made by putting other elements into another crystal's structure, and relaxing or resizing it with learned potentials"}, "values": {"electron_mass_mₑ": "over 50", "electron_masses_by_direction_mₑ": {"normal to the ab plane": "over 50", "along a": "over 50", "along b": "over 50"}, "electron_mass_within_layers_mₑ": "over 50", "electron_density_of_states_mass_mₑ": 23, "effective_density_of_conduction_states_at_300_K_per_cm3": 2.8e+21, "distance_to_the_next_conduction_band_of_its_spin_eV": 4.39, "hole_mass_mₑ": 8.7, "hole_masses_by_direction_mₑ": {"along b": 6.0, "at 7° from a": 7.2, "at 7° from the normal to the ab plane": 25}, "hole_mass_within_layers_mₑ": 6.6, "hole_density_of_states_mass_mₑ": 11, "effective_density_of_valence_states_at_300_K_per_cm3": 9.7e+20, "distance_to_the_next_valence_band_of_its_spin_eV": 0.0}, "ground_state": {"method": "r²SCAN+rVV10", "program": "dft", "energy_above_hull_meV_per_atom": 15, "magnetic_order": "antiferromagnetic", "kind_of_order_is_decided_in_this_method": false}, "notes_on_the_results": {"notes": ["Electrons: 290 mₑ normal to the ab plane, 880 along a and 1600 along b, with a harmonic mean of 580. Within the layers the mass runs from 880 mₑ along a to 1600 along b, with a harmonic mean of 1100. Their density-of-states mass, with all bands and valleys, is 23.4 mₑ. At the edge's own wavevector, the next band of its spin lies 4.94 eV higher. Among the states within 0.1 eV of the edge, that vertical distance falls to about 4.39 eV.", "Two bands of one spin meet at the valence top, to within 5 meV.", "The gap of these bands, 0.80 eV, is well under HSE06's, 3.55, so their edges may be other states than the real ones, or have other shapes.", "The magnetic cell is twice as large as the crystal's primitive cell. That folds the bands, so the next band can be the same one, brought from another wavevector.", "The remaining notes are on the crystal's structure and ground state.", "The magnetic order is undecided, since the lowest states are too close to rank with confidence.", "The gap depends on the order: in r²SCAN+rVV10 and on the same k-points, another state, with a net moment of 1.0 μB per formula unit, has a gap that is 0.10 eV narrower."], "on_the_method": {"known_error": "We have no test on magnets or on bands as narrow as its electrons' and holes', whose masses depend strongly on the functional, and whose real carriers often hop as small polarons."}}, "run_times": {"this_property": ["r²SCAN+rVV10 single point with band energies, 5 runs (16 atoms, 96 k-points, spin-polarised): from 61 s (bands at 122 k-points) to 2.2 min (bands at 320 k-points) on 16 vCPUs, summing to 7.5 min.", "BoltzTraP2, band interpolation and Boltzmann transport (16 atoms, 26 bands, 409 irreducible k-points): 8 s on 4 vCPUs (Intel Xeon).", "Together these used 2.0 vCPU-hours."]}}